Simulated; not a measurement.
{"film": "amorphous In–Ga oxide (In:Ga = 2:1)", "defect": "one added H", "series": "Added H atoms in amorphous In–Ga oxide (In:Ga = 2:1), from site to site", "method": "Plane-wave PAW DFT in our DFT code, at the one k-point (¼, ¼, ¼) and at the film's own fixed lattice. r²SCAN found the structures, with the middle of a smooth cutoff at 330 eV in the searches and then at 540 eV. HSE06, DD-PBE0 and HISS are single points at those structures, at 510 eV. DD-PBE0 has 1/ε∞ = 0.259 of exact exchange, by the film's calculated ε∞, and HISS is a double range-separated hybrid. An even number of electrons was relaxed without spin, and then tested for a lower magnetic state in r²SCAN, but in the hybrids only at saddles with a narrow gap. \"HSE06, relaxed\" is no single point, but has each structure converged again in HSE06. At each charge DFT relaxed starting structures about the site, and for a full shell that stayed there a learned potential proposed more. The lowest form at the site was taken, which needn't be the lowest in the cell. Where hops were searched, it then settled, step by step, into any lower minimum that it reaches with its electrons kept, either over less than 0.2 eV or, if that minimum is no hop away, by a way no higher than its lowest hop. Values are for the settled form unless they say otherwise. H was searched throughout one sphere, of radius 3.5 Å about an O, so its forms lie at different places. At +1 it's a hydroxyl. At −1 it was searched as H⁻ on metal, and separately as a hydroxyl beside two electrons that metals trap within 4.2 Å of the H, and a level takes the lower of those in each method unless it says otherwise. That second search mostly began by drawing two metals together as the O between them made way. It had no learned potential, hops or settling, so how fast its form arises is unknown, and charge 0 wasn't started from it. A hop moves an O or H by over 1.5 Å to another site, or changes what an H is bonded to. It keeps any trapped electrons at every minimum and saddle on its way, and in r²SCAN has a barrier back of at least 0.15 eV. Its barrier is r²SCAN's highest saddle over the start, with no zero-point energy or correction for images. Where it has several, those within 0.1 eV of that one were tested too, and some lower ones, as where its prefactor is large. Its rate adds the waiting time over any of them that lengthens the wait by a quarter or more in some method. An untested one may still be the slowest. A rate is along that one way, and counts no time in any minimum but the start. A hop's end may fall further. A single hop may be undone, so these aren't the activation energies of diffusion. Climbing-image nudged elastic bands (NEBs) ran towards the likeliest neighbouring minima. A saddle was sought at each hump, and any that converged was relaxed down both sides, until saddles, or NEBs with no hump, joined the two ends, or a few rounds had run. The lowest hops found are given, with each sort of end in turn. Rates are from harmonic transition-state theory with quantum modes and no thermal expansion, times Skodje and Truhlar's tunnelling factor for a parabolic barrier. A prefactor is one saddle's rate divided by exp(−barrier/kT), so it includes the zero-point energy, which the barrier leaves out. Every method's rate has r²SCAN's prefactor, in which any other mode within 15 cm⁻¹ of zero counts as 15. The modes are the whole cell's, at the lower cutoff. Structures and charges are r²SCAN's. In, Ga and Zn count as bonded to O within 2.65, 2.35 and 2.5 Å, and to H within 2.45, 2.2 and 2.25. A bond to O is broken or made if it passes that by 0.15 Å on both sides. Coordinates are in Å from the O, the vacant site, the H or the middle of two H.", "film's_making": "The film is modelled by 8 cubic, periodic and stoichiometric cells of 180 atoms, with no surface and no hydrogen of their own. A learned potential cooled each from a melt, at 10 K/ps from 1,900 to 700 K, at no pressure. r²SCAN relaxed the cells to zero pressure, though a cube keeps a shear stress of about 1 GPa, and aged them: it put a vacancy (neutral, and +2) or a proton at each O, or a hydride beside each metal atom, relaxed, undid that and relaxed again, and kept any form that was over 0.04 eV lower with no O–O or metal–metal bond. A wider search can still find lower ones. A sputtered or ALD film isn't made so, and its structure may differ.", "known_errors": "At 34 sites r²SCAN's search was repeated with twice the effort and another seed. Of their 50 lowest barriers, 37 stayed within 0.05 eV. The rest moved by a median of 24%, and three several-fold, mostly as the defect began in another form. At the full cutoff and with opposite finite differences, 12 hops' r²SCAN prefactors moved by 0.08 of a decade (root mean square; 20%), but the harmonic approximation itself wasn't tested. Converged again in cells eight times as large, in r²SCAN at the lower cutoff, 61 barriers moved by 0.10 eV (root mean square; 12% of their mean), and most where the defect rearranges the film widely. Nine more had saddles whose filled level lay over r²SCAN's conduction edge or within 0.3 eV of it, and at least four of those ionised. Even with their electrons kept at the defect, the nine fell by 25% on average (17% in HSE06 at those structures), and two by over 75%. At the same structures, 31 r²SCAN barriers differed in VASP by 0.05 eV (root mean square; 6%). Against the RPA at the same structures, 36 barriers of defects with H were on average 12% lower in r²SCAN, and 7 to 8% in HSE06 and DD-PBE0, while HISS's scattered by 12%. For 24 of bare vacancies, the root mean square difference was 5% in HSE06 and DD-PBE0, 10% in r²SCAN and 14% in HISS. ", "lab_check": "We found no measurement of single hops in a film, or of H⁻'s, so only H⁺'s long-range diffusion was tested. For H⁺ in crystalline In₂O₃, HSE06's diffusivity at 450 °C was 6 times the measured one, within our bar of 30 times, but its activation energy was 44% (0.21 eV) too high, which misses our bar of 25%. In amorphous InGaZnO₄, HSE06's diffusivity (a geometric mean of eight cells) was off from four measured ones by a factor of 12 (from the logarithms' root mean square), within the bar of 30, being about 12 times too low at 100 °C and 19 times too high at 400. Its activation energy was 54% (0.44 eV) over the slope through those four, which misses the bar of 25%, and the other methods' were 46 to 68% over. The search was widened after the first comparison, in which HSE06 had a factor of 14 and 61%. The four are from one study, by way of a later paper's figure, of films rich in H whose ratio we took to be 1:1:1, and don't lie on one line: deuterium's slope up to 200 °C is 0.89 eV, and H's from 300 °C is 1.29. In crystalline ZnO, where we set no bar as measured slopes disagree, HSE06's diffusivity at 300 °C was about 85 times two measured ones, which traps may lower. Models of films' anneals and transistors' drift that were built on like calculations have missed their tests against measurements.", "cell": {"atoms": "In48 Ga24 O108", "side_Å": 13.25, "film's_density_g/cm³": 6.44}, "site": "cell 1, site 134, an O that was chosen at random, apart from its cell's others", "charges": [{"charge": "+1", "start": {"hydrogen_is": "a hydroxyl", "hydrogen": [{"nearest_O_Å": 0.97, "next_O_Å": 2.21, "between_those_O_Å": 2.84, "nearest_O's_metals": "In at 2.31 Å (6 O), In at 2.36 Å (6 O), In at 2.45 Å (6 O)", "Bader_charge_e": 0.57}]}, "search": "35 relaxations at neighbouring places, 50 NEBs and 55 saddles", "hops": [{"hop": "the proton moves to another O", "saddles_on_the_way": 4, "at_the_highest": "a rearrangement on the way", "H_moves_Å": [2.22], "film's_change": {"furthest_move": "Ga by 1.99 Å", "move_over_0.5_Å": "1 Ga, 1 O and 1 In", "bonds_broken": "3 In–O and 2 Ga–O", "bonds_made": "2 In–O and 2 Ga–O"}, "saddle": {"its_unstable_mode_moves_most": "Ga", "hydrogen": [{"nearest_O_Å": 0.97, "next_O_Å": 2.07, "between_those_O_Å": 2.84, "nearest_O's_metals": "Ga at 1.92 Å (3 O), In at 2.28 Å (6 O)", "Bader_charge_e": 0.57}], "atoms_within_3.5_Å_of_the_moving_H_xyz": "H 0.00 0.00 0.00; O -0.91 -0.20 0.26; O 1.20 -0.54 -1.59; O 0.16 2.08 -0.54; Ga -1.16 1.34 1.39; In -0.44 0.83 -2.24; In -0.69 -2.39 0.82; O 0.98 -1.64 1.91; In 2.38 -1.33 0.17; O 2.68 0.79 0.61; O 0.09 1.18 2.66; Ga 1.99 2.32 -0.34; O 1.16 -3.06 -0.41; O -1.40 -0.93 -2.86; In 0.11 -2.44 -2.29; Ga 0.15 -0.65 3.28; O -2.47 2.23 0.58; O -1.67 -1.58 2.56; O -1.53 -3.00 -0.94", "imaginary_wavenumber_cm⁻¹": 140}, "end": {"hydrogen_is": "a hydroxyl", "hydrogen": [{"nearest_O_Å": 0.99, "next_O_Å": 1.84, "between_those_O_Å": 2.74, "nearest_O's_metals": "In at 2.08 Å (5 O), In at 2.27 Å (5 O), In at 2.27 Å (6 O)", "Bader_charge_e": 0.6}]}, "end_over_the_start_eV": {"r²SCAN": 0.39, "HSE06": 0.26, "DD-PBE0": 0.26, "HISS": 0.2, "HSE06, relaxed": 0.25}, "barrier_eV": {"r²SCAN": 1.07, "HSE06": 0.93, "DD-PBE0": 0.93, "HISS": 0.88, "HSE06, relaxed": 0.9}, "barrier's_range_across_methods": {"eV": 0.19, "percent_of_their_mean": 20}, "zero-point_change_eV": 0.03, "rates": {"100 °C": {"prefactor_THz": 1.2, "log10_of_the_rate_per_second": {"r²SCAN": -2.4, "HSE06": -0.5, "DD-PBE0": -0.5, "HISS": 0.2, "HSE06, relaxed": -0.1}, "range_in_decades": 2.6, "H's_rate_over_D's": 0.9}, "250 °C": {"prefactor_THz": 1.6, "log10_of_the_rate_per_second": {"r²SCAN": 1.9, "HSE06": 3.2, "DD-PBE0": 3.2, "HISS": 3.7, "HSE06, relaxed": 3.5}, "range_in_decades": 1.8, "H's_rate_over_D's": 1.0}, "400 °C": {"prefactor_THz": 1.7, "log10_of_the_rate_per_second": {"r²SCAN": 4.2, "HSE06": 5.3, "DD-PBE0": 5.3, "HISS": 5.6, "HSE06, relaxed": 5.5}, "range_in_decades": 1.4, "H's_rate_over_D's": 1.0}}}, {"hop": "the proton moves to another O", "saddles_on_the_way": 4, "H_moves_Å": [3.15], "film's_change": {"furthest_move": "Ga by 1.96 Å", "move_over_0.5_Å": "1 Ga, 1 O and 2 In", "bonds_broken": "3 In–O and 2 Ga–O", "bonds_made": "3 In–O and 2 Ga–O"}, "saddle": {"its_unstable_mode_moves_most": "H", "hydrogen": [{"nearest_O_Å": 1.217, "next_O_Å": 1.26, "between_those_O_Å": 2.46, "nearest_O's_metals": "Ga at 1.89 Å (4 O), In at 2.22 Å (6 O), In at 2.62 Å (6 O)", "Bader_charge_e": 0.59}], "atoms_within_3.5_Å_of_the_moving_H_xyz": "H 0.00 0.00 0.00; O 0.23 0.32 1.15; O 0.04 -0.20 -1.24; In 1.12 1.62 -0.95; O -0.18 -2.48 0.33; In 1.56 -1.78 -0.98; In 0.64 -1.66 2.05; O 2.69 0.17 -0.36; In -1.91 -1.87 -0.65; In -2.19 1.74 0.52; Ga 0.60 1.87 2.17; O -0.79 2.71 -0.96; O -2.96 0.02 -0.49; O 1.67 2.74 0.83; O -2.74 0.40 2.02", "imaginary_wavenumber_cm⁻¹": 1111}, "end": {"hydrogen_is": "a hydroxyl", "hydrogen": [{"nearest_O_Å": 0.973, "next_O_Å": 2.16, "between_those_O_Å": 2.77, "nearest_O's_metals": "In at 2.17 Å (6 O), In at 2.28 Å (6 O), In at 2.29 Å (6 O)", "Bader_charge_e": 0.57}]}, "end_over_the_start_eV": {"r²SCAN": 0.37, "HSE06": 0.22, "DD-PBE0": 0.21, "HISS": 0.13, "HSE06, relaxed": 0.2}, "barrier_eV": {"r²SCAN": 1.13, "HSE06": 0.97, "DD-PBE0": 0.98, "HISS": 0.95, "HSE06, relaxed": 0.96}, "barrier's_range_across_methods": {"eV": 0.17, "percent_of_their_mean": 17}, "zero-point_change_eV": -0.09, "other_saddles_that_slow_it": [{"over_r²SCAN's_highest_eV": {"r²SCAN": -0.05, "HSE06": -0.04, "DD-PBE0": -0.05, "HISS": -0.07}, "imaginary_wavenumber_cm⁻¹": 140, "zero-point_change_eV": 0.03, "prefactor_THz": {"100 °C": 1.2, "250 °C": 1.6, "400 °C": 1.7}}, {"over_r²SCAN's_highest_eV": {"r²SCAN": -0.17, "HSE06": -0.23, "DD-PBE0": -0.24, "HISS": -0.34}, "imaginary_wavenumber_cm⁻¹": 537, "zero-point_change_eV": 0.03, "prefactor_THz": {"100 °C": 2.8, "250 °C": 3.5, "400 °C": 3.9}}, {"over_r²SCAN's_highest_eV": {"r²SCAN": -0.22, "HSE06": -0.13, "DD-PBE0": -0.14, "HISS": -0.16}, "imaginary_wavenumber_cm⁻¹": 104, "zero-point_change_eV": 0.0, "prefactor_THz": {"100 °C": 5.2, "250 °C": 5.6, "400 °C": 5.8}}], "rates": {"100 °C": {"prefactor_THz": 330.0, "log10_of_the_rate_per_second": {"r²SCAN": -2.4, "HSE06": -0.5, "DD-PBE0": -0.5, "HISS": 0.2, "HSE06, relaxed": -0.3}, "range_in_decades": 2.6, "H's_rate_over_D's": 1.1}, "250 °C": {"prefactor_THz": 87.0, "log10_of_the_rate_per_second": {"r²SCAN": 1.8, "HSE06": 3.2, "DD-PBE0": 3.2, "HISS": 3.6, "HSE06, relaxed": 3.3}, "range_in_decades": 1.8, "H's_rate_over_D's": 1.1}, "400 °C": {"prefactor_THz": 45.0, "log10_of_the_rate_per_second": {"r²SCAN": 4.1, "HSE06": 5.2, "DD-PBE0": 5.2, "HISS": 5.6, "HSE06, relaxed": 5.3}, "range_in_decades": 1.4, "H's_rate_over_D's": 1.1}}, "notes": ["Its rates, and H's over D's (in r²SCAN), count the other saddles given too, while the barrier and the prefactor beside them are those of r²SCAN's highest alone. A height over it is from single points at both saddles, as the search left them, with spin tested only at a narrow gap. Relaxed HSE06 takes HSE06's."]}, {"hop": "the proton moves to another O", "saddles_on_the_way": 4, "H_moves_Å": [2.14], "film's_change": {"furthest_move": "Ga by 1.93 Å", "move_over_0.5_Å": "1 Ga, 1 In and 5 O", "bonds_broken": "4 In–O and 2 Ga–O", "bonds_made": "3 In–O and 2 Ga–O"}, "saddle": {"its_unstable_mode_moves_most": "H", "hydrogen": [{"nearest_O_Å": 1.142, "next_O_Å": 1.29, "between_those_O_Å": 2.42, "nearest_O's_metals": "Ga at 2.03 Å (5 O), In at 2.14 Å (5 O), In at 2.15 Å (6 O)", "Bader_charge_e": 0.59}], "atoms_within_3.5_Å_of_the_moving_H_xyz": "H 0.00 0.00 0.00; O 0.73 -0.53 0.70; O -1.02 0.49 -0.62; Ga -0.66 2.02 0.45; In -0.61 -2.13 0.22; Ga 0.13 -0.08 2.58; O 1.43 -0.13 -2.21; O -1.50 -1.04 1.94; In 2.52 -0.83 -0.45; O 0.13 1.76 2.07; O 0.45 2.67 -0.98; In -0.28 1.21 -2.60; O 1.29 -2.64 -0.91; O 3.01 1.29 0.04; O -1.39 -2.62 -1.55; In 0.29 -2.01 -2.85", "imaginary_wavenumber_cm⁻¹": 468}, "end": {"hydrogen_is": "a hydroxyl", "hydrogen": [{"nearest_O_Å": 0.969, "next_O_Å": 2.13, "between_those_O_Å": 2.76, "nearest_O's_metals": "Ga at 2.14 Å (5 O), In at 2.16 Å (6 O), In at 2.21 Å (6 O)", "Bader_charge_e": 0.57}]}, "end_over_the_start_eV": {"r²SCAN": 0.99, "HSE06": 0.87, "DD-PBE0": 0.87, "HISS": 0.9, "HSE06, relaxed": 0.87}, "barrier_eV": {"r²SCAN": 1.15, "HSE06": 0.93, "DD-PBE0": 0.93, "HISS": 0.85, "HSE06, relaxed": 0.92}, "barrier's_range_across_methods": {"eV": 0.3, "percent_of_their_mean": 31}, "zero-point_change_eV": -0.04, "other_saddles_that_slow_it": [{"over_r²SCAN's_highest_eV": {"r²SCAN": -0.08, "HSE06": 0.0, "DD-PBE0": 0.0, "HISS": 0.03}, "imaginary_wavenumber_cm⁻¹": 140, "zero-point_change_eV": 0.03, "prefactor_THz": {"100 °C": 1.2, "250 °C": 1.6, "400 °C": 1.7}}, {"over_r²SCAN's_highest_eV": {"r²SCAN": -0.09, "HSE06": -0.06, "DD-PBE0": -0.06, "HISS": -0.05}, "imaginary_wavenumber_cm⁻¹": 45, "zero-point_change_eV": 0.04, "prefactor_THz": {"100 °C": 0.8, "250 °C": 1.0, "400 °C": 1.1}}, {"over_r²SCAN's_highest_eV": {"r²SCAN": -0.24, "HSE06": -0.09, "DD-PBE0": -0.09, "HISS": -0.06}, "imaginary_wavenumber_cm⁻¹": 104, "zero-point_change_eV": 0.0, "prefactor_THz": {"100 °C": 5.2, "250 °C": 5.6, "400 °C": 5.8}}], "rates": {"100 °C": {"prefactor_THz": 19.0, "log10_of_the_rate_per_second": {"r²SCAN": -2.8, "HSE06": -0.6, "DD-PBE0": -0.6, "HISS": 0.1, "HSE06, relaxed": -0.5}, "range_in_decades": 3.0, "H's_rate_over_D's": 1.5}, "250 °C": {"prefactor_THz": 9.9, "log10_of_the_rate_per_second": {"r²SCAN": 1.4, "HSE06": 3.0, "DD-PBE0": 3.0, "HISS": 3.6, "HSE06, relaxed": 3.1}, "range_in_decades": 2.2, "H's_rate_over_D's": 1.4}, "400 °C": {"prefactor_THz": 6.7, "log10_of_the_rate_per_second": {"r²SCAN": 3.7, "HSE06": 5.0, "DD-PBE0": 5.0, "HISS": 5.4, "HSE06, relaxed": 5.1}, "range_in_decades": 1.7, "H's_rate_over_D's": 1.3}}, "notes": ["In HISS there is little or no barrier back, so the end wouldn't last.", "Its rates, and H's over D's (in r²SCAN), count the other saddles given too, while the barrier and the prefactor beside them are those of r²SCAN's highest alone. A height over it is from single points at both saddles, as the search left them, with spin tested only at a narrow gap. Relaxed HSE06 takes HSE06's."]}], "notes": ["The search ended while the defect was still finding lower forms, so few of this one's hops were tried."]}, {"charge": "−1", "start": {"hydrogen_is": "H on metal", "hydrogen": [{"nearest_O_Å": 2.637, "its_metals": "In at 1.88 Å (4 O), In at 1.92 Å (4 O)", "Bader_charge_e": -0.45}]}, "search": "43 relaxations at neighbouring places, 17 NEBs and 24 saddles", "ionising": "It can give electrons to the conduction band, as it becomes a hydroxyl. In r²SCAN the lowest such way found has its top 1.07 eV over the start. That is only an upper bound, and has no rate, since the band lies well over its true edge at this k-point.", "hops": [{"hop": "H moves among the metals", "saddles_on_the_way": 1, "H_moves_Å": [3.42], "film's_change": {"furthest_move": "O by 1.65 Å", "move_over_0.5_Å": "5 O", "bonds_broken": "2 In–O and 1 Ga–O", "bonds_made": "2 In–O"}, "saddle": {"its_unstable_mode_moves_most": "H", "hydrogen": [{"nearest_O_Å": 2.294, "its_metals": "In at 1.83 Å (4 O), In at 1.86 Å (5 O)", "Bader_charge_e": -0.45}], "atoms_within_3.5_Å_of_the_moving_H_xyz": "H 0.00 0.00 0.00; In 0.54 -1.34 -1.14; In -0.58 1.74 0.31; O -1.62 0.34 1.59; O 1.26 -1.72 0.86; O -1.04 1.30 -1.80; In -0.84 -1.64 1.68; O 1.73 0.26 -1.84; O -1.27 -2.50 -0.35; In 2.04 -0.07 2.01; O 0.54 1.89 2.16; O 0.87 3.03 -0.48; O 0.37 -0.60 3.25", "imaginary_wavenumber_cm⁻¹": 127}, "end": {"hydrogen_is": "H on metal", "hydrogen": [{"nearest_O_Å": 2.314, "its_metals": "In at 1.84 Å (5 O), In at 1.97 Å (5 O), In at 2.45 Å (5 O)", "Bader_charge_e": -0.48}]}, "end_over_the_start_eV": {"r²SCAN": 0.44, "HSE06": 0.39, "DD-PBE0": 0.38, "HISS": 0.33, "HSE06, relaxed": 0.39}, "barrier_eV": {"r²SCAN": 0.86, "HSE06": 0.74, "DD-PBE0": 0.74, "HISS": 0.61, "HSE06, relaxed": 0.73}, "barrier's_range_across_methods": {"eV": 0.25, "percent_of_their_mean": 34}, "zero-point_change_eV": 0.04, "rates": {"100 °C": {"prefactor_THz": 2.4, "log10_of_the_rate_per_second": {"r²SCAN": 0.8, "HSE06": 2.3, "DD-PBE0": 2.4, "HISS": 4.2, "HSE06, relaxed": 2.5}, "range_in_decades": 3.4, "H's_rate_over_D's": 0.9}, "250 °C": {"prefactor_THz": 3.4, "log10_of_the_rate_per_second": {"r²SCAN": 4.3, "HSE06": 5.4, "DD-PBE0": 5.4, "HISS": 6.7, "HSE06, relaxed": 5.5}, "range_in_decades": 2.4, "H's_rate_over_D's": 1.0}, "400 °C": {"prefactor_THz": 4.0, "log10_of_the_rate_per_second": {"r²SCAN": 6.2, "HSE06": 7.0, "DD-PBE0": 7.1, "HISS": 8.0, "HSE06, relaxed": 7.1}, "range_in_decades": 1.9, "H's_rate_over_D's": 1.0}}}, {"hop": "H moves among the metals", "saddles_on_the_way": 1, "H_moves_Å": [2.56], "film's_change": {"furthest_move": "O by 2.26 Å", "move_over_0.5_Å": "4 O and 1 In", "bonds_broken": "2 In–O and 2 Ga–O", "bonds_made": "4 In–O"}, "saddle": {"its_unstable_mode_moves_most": "H", "hydrogen": [{"nearest_O_Å": 2.36, "its_metals": "In at 1.85 Å (4 O), In at 2.32 Å (5 O)", "Bader_charge_e": -0.42}], "atoms_within_3.5_Å_of_the_moving_H_xyz": "H 0.00 0.00 0.00; In -1.50 0.71 0.83; In 1.23 -1.07 1.65; O 1.28 -0.23 -1.97; O -0.08 0.40 2.37; In 2.03 1.31 -0.79; O -2.27 0.65 -1.18; O 2.59 0.46 1.15; O -1.46 -2.48 -0.30; O 0.31 2.41 -1.72; O 1.67 -2.48 0.12; In -0.15 0.80 -3.01; In -2.69 -1.42 -1.62; O -2.88 -0.48 1.90", "imaginary_wavenumber_cm⁻¹": 130}, "end": {"hydrogen_is": "H on metal", "hydrogen": [{"nearest_O_Å": 2.619, "its_metals": "In at 1.97 Å (6 O), In at 2.03 Å (4 O)", "Bader_charge_e": -0.47}]}, "end_over_the_start_eV": {"r²SCAN": 0.25, "HSE06": 0.17, "DD-PBE0": 0.15, "HISS": -0.03}, "barrier_eV": {"r²SCAN": 0.87, "HSE06": 0.79, "DD-PBE0": 0.78, "HISS": 0.67, "HSE06, relaxed": 0.79}, "barrier's_range_across_methods": {"eV": 0.2, "percent_of_their_mean": 26}, "zero-point_change_eV": 0.02, "rates": {"100 °C": {"prefactor_THz": 3.9, "log10_of_the_rate_per_second": {"r²SCAN": 0.8, "HSE06": 1.9, "DD-PBE0": 2.1, "HISS": 3.5, "HSE06, relaxed": 1.9}, "range_in_decades": 2.7, "H's_rate_over_D's": 1.3}, "250 °C": {"prefactor_THz": 4.5, "log10_of_the_rate_per_second": {"r²SCAN": 4.3, "HSE06": 5.0, "DD-PBE0": 5.1, "HISS": 6.2, "HSE06, relaxed": 5.0}, "range_in_decades": 1.9, "H's_rate_over_D's": 1.2}, "400 °C": {"prefactor_THz": 4.8, "log10_of_the_rate_per_second": {"r²SCAN": 6.2, "HSE06": 6.8, "DD-PBE0": 6.8, "HISS": 7.7, "HSE06, relaxed": 6.8}, "range_in_decades": 1.5, "H's_rate_over_D's": 1.2}}, "notes": ["At the end, relaxing in HSE06 led to another structure, with a move of 0.7 Å, so that has no value."]}]}], "note_on_the_runs": "A run of rough relaxations has up to four, with the time of all and the steps of the longest.", "run_times": ["rough r²SCAN relaxations of a search, in our DFT code, 17 runs (181 atoms): 107 to 675 s each on 8 vCPUs (AMD EPYC, Intel Xeon).", "rough r²SCAN bands, with their saddles and descents, in our DFT code, 67 runs (181 atoms): 120 to 3,121 s each on 8 vCPUs (AMD EPYC, Intel Xeon).", "rough r²SCAN relaxations of a search, in our DFT code, 5 runs (181 atoms): 380 to 636 s each on 4 vCPUs (AMD EPYC).", "r²SCAN saddle search and single point, in our DFT code, 6 runs (181 atoms): 201 to 366 s each on 8 vCPUs (AMD EPYC, Intel Xeon).", "single points in HSE06, DD-PBE0, HISS, with the search for lower states, in our DFT code, 6 runs (181 atoms): 41 to 52 s each on one H100.", "HSE06 saddle search and single point, in our DFT code, 3 runs (181 atoms): 31 to 41 s each on one H100.", "r²SCAN relaxation and single point, in our DFT code, 5 runs (181 atoms): 173 to 222 s each on 8 vCPUs (AMD EPYC).", "HSE06 relaxation and single point, in our DFT code, 3 runs (181 atoms): 26 s each on one H100.", "the whole cell's rough r²SCAN force constants, by finite differences, in our DFT code, 7 runs (181 atoms): 215 to 254 s each on one H100.", "single points in HSE06, DD-PBE0, HISS, with the search for lower states, in our DFT code, 4 runs (181 atoms): 38 to 40 s each on one H200.", "HSE06 saddle search and single point, in our DFT code, 2 runs (181 atoms): 30 to 31 s each on one H200.", "HSE06 relaxation and single point, in our DFT code, 2 runs (181 atoms): 23 to 28 s each on one H200.", "the whole cell's rough r²SCAN force constants, by finite differences, in our DFT code, 3 runs (181 atoms): 190 to 203 s each on one H200.", "single points in r²SCAN, HSE06, DD-PBE0, HISS, with the search for lower states, in our DFT code, 6 runs (181 atoms): 50 to 67 s each on one H100."]}